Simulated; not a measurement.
{"formula": "Tl2U3O8(TeO3)2", "space_group": "P-1", "property": "relaxed structure and formation energy", "method": {"name": "r²SCAN", "program": "dft", "known_error": "On compounds of Pa to Cm in our tests, with or without rVV10, it missed over 50 measured formation enthalpies by 0.07 to 0.08 eV per atom and 147 volumes by 2.2% on average. Its competing phases and elements may have used any of our builds. Put on one zero, their energies agreed within 0.13 meV per atom in nine of ten, but about one magnetic run in fifty ended in another state."}, "notes": ["A learned potential took the relaxation's first steps, and DFT finished it. No distortion of lower symmetry was looked for, except any that an order of spins or orbitals brings, so the crystal may be unstable against one.", "The values with spin–orbit coupling rest on a further run, with no atom moved. All the others leave it out. With Pa to Cm we haven't tested the coupling's effect on the formation energy against measurement, and it can differ much between functionals and between programs.", "The hull is built from a list of measured and predicted phases of these elements, in the same method. Most of those were relaxed by a learned potential and then loosely by DFT, which in a few left the potential's cell as it was.", "In our tests the cohesive energies of Th to Cm missed by up to 1 eV per atom.", "Without spin–orbit coupling, which lowers free atoms of Tl, Pb, Bi and Po, the cohesive energy is too high.", "A label such as U1 counts that element's sites, in the structure's order.", "The formation energy is relative to hcp Tl, α-U, trigonal Te and O₂ molecules.", "Our list of phases has no other structure of this formula, so none was compared.", "Uranium has no stable isotope, so this crystal is radioactive.", "Where empty 5f levels set the gap, that in r²SCAN can be far narrower than a hybrid functional's, and we haven't tested it against measurement.", "With spin–orbit coupling a gap in r²SCAN is usually too narrow, so it needn't be nearer the real one than the gap without."], "values": {"formation_energy_eV_per_atom": -2.346, "energy_above_hull_meV_per_atom": 0, "cohesive_energy_eV_per_atom": 5.44, "band_gap_eV": 2.23, "gap_is_direct": true, "least_direct_gap_eV": 2.23, "density_g_per_cm3": 7.12, "volume_Å3_per_atom": 17.79, "magnetic_order": "none", "formation_energy_with_spin_orbit_eV_per_atom": -2.342, "band_gap_with_spin_orbit_eV": 1.88, "least_direct_gap_with_spin_orbit_eV": 1.89, "dimensions_of_bonding": 3, "is_polar": false, "nearest_neighbours_Å": {"U–O": 1.81, "Te–O": 1.87, "Tl–O": 2.86}, "neighbours": {"Tl": "7 O at 2.86 to 3.18 Å [1 more O at 3.46 Å]", "U1": "6 O (2 at 1.83, 2 at 2.22 and 2 at 2.34 Å, the nearest two 180° apart)", "U2": "7 O (2 at 1.81 to 1.84 and 5 at 2.27 to 2.46 Å, the nearest two 176° apart) [distorted UO₇ pentagonal bipyramid]", "Te": "3 O (1 at 1.87, 1 at 1.88 and 1 at 1.89 Å) [TeO₃ trigonal pyramid]", "O1 and O7": "1 U at 1.83 to 1.84 Å and 2 Tl at 2.86 to 3.00 Å", "O2": "1 Te at 1.89 Å and 2 U at 2.34 and 2.46 Å", "O3": "1 Te at 1.88 Å, 1 U at 2.42 Å and 1 Tl at 2.89 Å", "O4": "3 U (1 at 2.22, 1 at 2.27 and 1 at 2.34 Å) and 1 Tl at 3.18 Å", "O5": "1 Te at 1.87 Å and 1 U at 2.27 Å", "O6": "1 U at 1.81 Å and 1 Tl at 2.89 Å"}, "shortest_distances_of_other_pairs_Å": {"U–U": 3.78}, "lowest_mixture_of_other_formulas": [{"formula": "UTeO5", "space_group": "Pbcm", "share_of_atoms": 0.444, "formation_energy_eV_per_atom": -2.354, "structure_is_from": "the Materials Project"}, {"formula": "Tl2U2O7", "space_group": "Imma", "share_of_atoms": 0.349, "formation_energy_eV_per_atom": -2.669, "structure_is_by_analogy": true}, {"formula": "Tl2UTe2O8", "space_group": "P-1", "share_of_atoms": 0.206, "formation_energy_eV_per_atom": -1.748, "structure_is_from": "the Materials Project"}], "energy_above_that_mixture_meV_per_atom": -7}, "structure": {"cell": {"a": 7.004, "b": 7.154, "c": 8.122, "alpha": 105.92, "beta": 101.57, "gamma": 99}, "sites": [["Tl", "2i", 0.2963, 0.6136, 0.1654], ["U", "1a", 0, 0, 0], ["U", "2i", 0.3978, 0.8296, 0.7634], ["Te", "2i", 0.1601, 0.318, 0.4843], ["O", "2i", 0.0398, 0.2183, 0.9255], ["O", "2i", 0.0361, 0.7951, 0.7338], ["O", "2i", 0.1961, 0.5854, 0.4877], ["O", "2i", 0.3191, 0.9888, 0.0261], ["O", "2i", 0.3605, 0.2567, 0.372], ["O", "2i", 0.3816, 0.0352, 0.6753], ["O", "2i", 0.3977, 0.6093, 0.8383]], "relaxed_in": "r²SCAN", "before_relaxation": {"source": "a guess, made by putting other elements into another crystal's structure, and relaxing or resizing it with learned potentials", "space_group": "P-1", "cell": {"a": 6.988, "b": 7.302, "c": 8.248, "alpha": 108.01, "beta": 102.11, "gamma": 97.56}, "sites": [["Tl", "2i", 0.3009, 0.617, 0.165], ["U", "1a", 0, 0, 0], ["U", "2i", 0.3976, 0.83, 0.7641], ["Te", "2i", 0.1638, 0.3241, 0.4854], ["O", "2i", 0.0271, 0.2191, 0.9342], ["O", "2i", 0.0355, 0.8027, 0.7308], ["O", "2i", 0.192, 0.5847, 0.4873], ["O", "2i", 0.3196, 0.9969, 0.0228], ["O", "2i", 0.3633, 0.26, 0.3719], ["O", "2i", 0.3853, 0.0339, 0.6809], ["O", "2i", 0.395, 0.6151, 0.8389]]}}, "notes_on_the_results": {"notes": ["Through its 7 O, Tl shares edges with 2 Tl and 3 U, and corners with 3 U and 1 Te. Through its 6 O, U1 shares edges with 2 Tl and 2 U, and corners with 2 Tl, 2 U (U–O–U 132°) and 2 Te. Through its 7 O, U2 shares edges with 2 Tl and 2 U, and corners with 2 Tl, 1 U and 3 Te. Through its 3 O, Te shares corners with 1 Tl and 4 U.", "No moments survive from a start with parallel spins.", "The band gap is direct, at Γ. The valence bands are as high at the zone-boundary point k = (0, 0.5, −0.5), to within 0.01 eV. Here k is in the reciprocal axes of the conventional cell."]}, "run_times": {"relaxation_and_ground_state": ["The learned potential PET-OMat, first guess at the structure, which DFT may not use (21 atoms): 13 s on 4 vCPUs (AMD EPYC).", "r²SCAN single point (21 atoms, 36 k-points, spin-polarised): 8 s on 16 vCPUs (AMD EPYC).", "r²SCAN single point (21 atoms, 18 k-points): 22 s on 4 vCPUs (Intel Xeon).", "r²SCAN relaxation, 2 runs (21 atoms): 38 s (120 k-points, 2 steps) and 4.6 min (36 k-points, 21 steps) on 16 vCPUs.", "r²SCAN single point with band energies, 2 runs (21 atoms, 36 k-points): 11 s (bands at 144 k-points) and 21 s (bands at 30 k-points) on 16 vCPUs.", "r²SCAN+SOC single point with band energies, 2 runs (21 atoms, 18 k-points): 26 s (bands at 13 k-points) and 36 s (with a search for the band edges over many further k-points) on 16 vCPUs (Intel Xeon).", "Together these used 1.9 vCPU-hours."]}}